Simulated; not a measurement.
{"formula": "BaFeH2P3O11", "space_group": "P1", "property": "relaxed structure and formation energy", "method": {"name": "r²SCAN+U (U = 2.5 eV on Fe)", "program": "dft", "known_error": "On oxides and halides with a U in our tests, it missed measured formation enthalpies by 0.03 eV per atom and volumes by 1% on average. Its competing phases and elements may have used any of our builds. Put on one zero, their energies agreed within 0.13 meV per atom in nine of ten, but about one magnetic run in fifty ended in another state."}, "notes": ["A learned potential took the relaxation's first steps, and DFT finished it. No distortion of lower symmetry was looked for, except any that an order of spins or orbitals brings, so the crystal may be unstable against one.", "The hull is built from a list of measured and predicted phases of these elements, in the same method. Most of those were relaxed by a learned potential and then loosely by DFT, which in a few left the potential's cell as it was.", "The energies of the metals with a U, and of O₂, F₂ and Cl₂, each have a shift that is fitted to measured formation enthalpies.", "A label such as Ba1 counts that element's sites, in the structure's order.", "The formation energy is relative to bcc Ba, Fe's fitted energy, H₂ molecules, black P (measured enthalpies usually start from red P or else from white P, which lies higher) and O₂'s fitted energy.", "Our list of phases has no other structure of this formula, so none was compared.", "The relaxed crystal is itself among the listed phases, one from the Materials Project.", "In our tests on oxides, the gap in r²SCAN with a U missed measured ones by 0.5 eV on average, and was about as often too wide as too narrow.", "r²SCAN+U can choose the wrong magnetic order, or give one to a crystal that really has none."], "values": {"formation_energy_eV_per_atom": -2.368, "energy_above_hull_meV_per_atom": 0, "band_gap_eV": 2.82, "gap_is_direct": true, "least_direct_gap_eV": 2.82, "density_g_per_cm3": 3.63, "volume_Å3_per_atom": 11.79, "magnetic_order": "ferrimagnetic", "kind_of_order_is_decided_in_this_method": true, "net_moment_μB_per_formula_unit": 0.0, "dimensions_of_bonding": 3, "is_polar": true, "nearest_neighbours_Å": {"H–O": 0.99, "P–O": 1.5, "Fe–O": 1.94, "Ba–O": 2.73}, "neighbours": {"Ba1 and Ba2": "10 O at 2.73 to 3.19 Å", "Fe1 and Fe2": "6 O at 1.94 to 2.10 Å [FeO₆ octahedron, angles 83 to 97°]", "H1": "1 O at 0.99 Å, facing 1 O at 1.76 Å (O–H···O 175°)", "H2": "1 O at 0.99 Å, facing 1 O at 1.74 Å (O–H···O 175°)", "H3 and H4": "2 O (1 at 1.09 to 1.10 and 1 at 1.31 to 1.32 Å) (178 to 179° apart)", "P1, P2, P3, P4, P5 and P6": "4 O at 1.50 to 1.63 Å", "O1, O8, O9 and O22": "1 P at 1.50 to 1.51 Å and 1 Fe at 1.94 to 2.07 Å (P–O–Fe 129 to 175°)", "O2, O6, O12, O14, O17 and O20": "1 P at 1.52 to 1.53 Å, 1 Fe at 1.96 to 2.10 Å (P–O–Fe 127 to 137°) and 1 Ba at 2.87 to 3.11 Å", "O3, O7, O11 and O15": "1 H at 0.99 to 1.10 Å, 1 P at 1.55 to 1.60 Å and 1 Ba at 2.73 to 2.84 Å", "O4 and O5": "1 P at 1.50 Å and 2 Ba at 2.74 to 2.89 Å", "O10 and O21": "1 P at 1.55 Å, 1 Fe at 2.02 Å (P–O–Fe 127 to 128°) and 2 Ba at 3.02 to 3.19 Å", "O13 and O18": "2 P at 1.59 to 1.63 Å (124 to 125° apart)", "O16 and O19": "1 H at 1.31 to 1.32 Å, 1 P at 1.52 Å and 1 Ba at 2.76 to 2.82 Å"}, "shortest_distances_of_other_pairs_Å": {"Ba–P": 3.43, "Ba–Fe": 3.75}, "lowest_mixture_of_other_formulas": [{"formula": "Ba2Fe3HP6O22", "space_group": "P-1", "share_of_atoms": 0.315, "formation_energy_eV_per_atom": -2.499, "structure_is_from": "the Materials Project"}, {"formula": "Ba(H2PO4)2", "space_group": "Pccn", "share_of_atoms": 0.278, "formation_energy_eV_per_atom": -2.169, "structure_is_from": "the Materials Project"}, {"formula": "FeHP2O7", "space_group": "P2_1/c", "share_of_atoms": 0.204, "formation_energy_eV_per_atom": -2.138, "structure_is_from": "the Materials Project"}, {"formula": "Ba2Fe(HP2O7)(P2O7)", "space_group": "P1", "share_of_atoms": 0.204, "formation_energy_eV_per_atom": -2.64, "structure_is_from": "the Materials Project"}], "energy_above_that_mixture_meV_per_atom": -5}, "structure": {"cell": {"a": 6.89, "b": 7.667, "c": 8.702, "alpha": 106.69, "beta": 101.46, "gamma": 96.43}, "sites": [["Ba", "1a", 0.0057, 0.0063, -0.0015], ["Ba", "1a", 0.3317, 0.6556, 0.3201], ["Fe", "1a", 0.1644, 0.3294, 0.658], ["Fe", "1a", 0.6706, 0.3324, 0.165], ["H", "1a", 0.0146, 0.8863, 0.4987], ["H", "1a", 0.323, 0.7731, 0.8212], ["H", "1a", 0.6551, 0.8409, 0.6615], ["H", "1a", 0.6663, 0.8251, 0.147], ["P", "1a", 0.376, 0.1834, 0.359], ["P", "1a", 0.4513, 0.0313, 0.7866], ["P", "1a", 0.569, 0.5723, 0.9302], ["P", "1a", 0.7637, 0.0817, 0.3884], ["P", "1a", 0.8847, 0.634, 0.5392], ["P", "1a", 0.9602, 0.4771, 0.9617], ["O", "1a", 0.0016, 0.5008, 0.5979], ["O", "1a", 0.0416, 0.3256, 0.8515], ["O", "1a", 0.0416, 0.7593, 0.484], ["O", "1a", 0.0831, 0.6675, 0.0149], ["O", "1a", 0.2519, 0.9932, 0.3043], ["O", "1a", 0.2937, 0.3343, 0.4693], ["O", "1a", 0.2971, 0.9009, 0.8382], ["O", "1a", 0.3334, 0.1608, 0.725], ["O", "1a", 0.3902, 0.5553, 0.7919], ["O", "1a", 0.4056, 0.2404, 0.2068], ["O", "1a", 0.5195, 0.9013, 0.6428], ["O", "1a", 0.5176, 0.4898, 0.0596], ["O", "1a", 0.5997, 0.1865, 0.4642], ["O", "1a", 0.6273, 0.1275, 0.9349], ["O", "1a", 0.6668, 0.7787, 0.0155], ["O", "1a", 0.6665, 0.8792, 0.305], ["O", "1a", 0.7111, 0.5336, 0.3873], ["O", "1a", 0.7356, 0.474, 0.8558], ["O", "1a", 0.8155, 0.7639, 0.6781], ["O", "1a", 0.8174, 0.1679, 0.2604], ["O", "1a", 0.9306, 0.4216, 0.1143], ["O", "1a", 0.9449, 0.1048, 0.528]], "relaxed_in": "r²SCAN+U (U = 2.5 eV on Fe)", "before_relaxation": {"source": "a calculated one from the Materials Project", "space_group": "P1", "cell": {"a": 6.974, "b": 7.786, "c": 8.838, "alpha": 107.16, "beta": 101.64, "gamma": 95.6}, "sites": [["Ba", "1a", 0, 0, 0], ["Ba", "1a", 0.3381, 0.6614, 0.3185], ["Fe", "1a", 0.1633, 0.3294, 0.6576], ["Fe", "1a", 0.6722, 0.3324, 0.1658], ["H", "1a", 0.0165, 0.8816, 0.497], ["H", "1a", 0.3218, 0.7791, 0.8238], ["H", "1a", 0.6513, 0.8435, 0.6618], ["H", "1a", 0.6651, 0.8251, 0.145], ["P", "1a", 0.3777, 0.1852, 0.3576], ["P", "1a", 0.4487, 0.0337, 0.789], ["P", "1a", 0.5681, 0.5701, 0.9305], ["P", "1a", 0.7646, 0.0808, 0.3861], ["P", "1a", 0.8861, 0.6342, 0.5385], ["P", "1a", 0.9602, 0.475, 0.9638], ["O", "1a", 0.0017, 0.5026, 0.6003], ["O", "1a", 0.0436, 0.3276, 0.8508], ["O", "1a", 0.0442, 0.7551, 0.4837], ["O", "1a", 0.0798, 0.665, 0.0218], ["O", "1a", 0.2558, 0.996, 0.2984], ["O", "1a", 0.2933, 0.332, 0.4708], ["O", "1a", 0.2951, 0.9063, 0.8407], ["O", "1a", 0.3314, 0.1623, 0.7274], ["O", "1a", 0.3888, 0.5521, 0.793], ["O", "1a", 0.4082, 0.2467, 0.2099], ["O", "1a", 0.5154, 0.9022, 0.6449], ["O", "1a", 0.5214, 0.4902, 0.0605], ["O", "1a", 0.6007, 0.1855, 0.4629], ["O", "1a", 0.625, 0.1267, 0.9357], ["O", "1a", 0.6606, 0.7761, 0.0127], ["O", "1a", 0.6695, 0.8797, 0.3018], ["O", "1a", 0.7159, 0.5336, 0.3862], ["O", "1a", 0.7368, 0.4738, 0.857], ["O", "1a", 0.8142, 0.7661, 0.6742], ["O", "1a", 0.8162, 0.1651, 0.2587], ["O", "1a", 0.9306, 0.4146, 0.112], ["O", "1a", 0.9462, 0.1035, 0.5246]]}}, "notes_on_the_results": {"notes": ["Its formula gives only the ratio of its atoms. Judged by their distances, some form HPO4, H2PO4, HP2O7 and P2O7 groups.", "Through its 10 O, each Ba shares a face with 1 Fe, edges with 2 Ba and 2 P, and corners with 2 Fe and 6 P. Through its 6 O, Fe1 shares corners with 2 Ba and 6 P. Through its 6 O, Fe2 shares faces with 2 Ba, and corners with 2 Ba and 6 P. Through their 4 O, P1 and P6 each share edges with 2 Ba, and corners with 1 Ba, 2 Fe and 1 P (P–O–P 124 to 125°). Through their 4 O, P2 and P5 each share corners with 3 Ba and 2 Fe. Through their 4 O, P3 and P4 each share corners with 2 Ba, 2 Fe and 1 P (P–O–P 124 to 125°).", "Its opposed Fe moments are equal, as in an antiferromagnet, and it counts as ferrimagnetic only because no symmetry relates their sites.", "Occupations of the d shells' natural orbitals, out of 1 for each spin, with U = 2.5 eV on Fe: Fe1, majority 1.00, 0.99 × 4 and minority 0.22, 0.20, 0.09 × 2, 0.07; Fe2, majority 1.00 × 3, 0.99 × 2 and minority 0.24, 0.22, 0.10, 0.08, 0.06.", "The band gap is direct, at the zone-boundary point k = (0.5, −0.5, 0). Both edges of the gap belong to the spin of the positive moments. The conduction bands are as low at the zone-boundary point k = (0.5, 0, −0.5), to within 0.01 eV. Here k is in the reciprocal axes of the conventional cell."]}, "run_times": {"relaxation_and_ground_state": ["The learned potential PET-OMat, first guess at the structure, which DFT may not use (36 atoms): 19 s on 4 vCPUs (Intel Xeon).", "r²SCAN+U single point, 23 runs: from 6 s (36 atoms, 30 k-points, light settings) to 49 s (72 atoms, 16 k-points, spin-polarised, light settings) on 16 vCPUs, summing to 12 min.", "r²SCAN+U relaxation, 4 runs (spin-polarised): from 1.9 min (72 atoms, 56 k-points, 3 steps) to 2.3 min (36 atoms, 112 k-points, 3 steps) on 16 vCPUs, summing to 8.5 min.", "r²SCAN+U single point with band energies, 2 runs (36 atoms, 112 k-points, spin-polarised): 3.0 min (bands at 55 k-points) and 5.1 min (bands at 120 k-points) on 16 vCPUs (Intel Xeon).", "Together these used 7.6 vCPU-hours."]}}